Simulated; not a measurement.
{"material": "amorphous Ta₆₇La₃₃ oxide", "nominal_atomic_percent": {"La": 10.41, "O": 68.45, "Ta": 21.14}, "how_its_cells_were_made": "The learned potential PET-MAD-S 1.6 cooled 6 melts of about 102 atoms (starting temperature 4300 to 4500 K) at 95 to 99 K/ps, with its pressure corrected to DFT's, to 45% of their starting temperature, and then to 300 K in a few ps. VASP, in r²SCAN+rVV10 without spin, then relaxed each glass's atoms and volume at 0 K. Springs kept the hot anions from pairing. So fast a quench leaves more disorder than a real glass has, and the composition may really crystallise or unmix.", "cell": "Number 4 of 6. One cell's values scatter about the glass's.", "atoms_in_the_cell": {"La": 10, "O": 70, "Ta": 22}, "structure": {"method": "A learned potential's quench, last relaxed in r²SCAN+rVV10 by our DFT code.", "cubic_cell_side_angstrom": 11.411, "positions_angstrom": {"La": [[3.07, 2.73, 5.73], [2.99, 9.42, 9.27], [6.46, 10.07, 2.31], [4.89, 1.23, 10.75], [5.58, 3.08, 2.86], [6.53, 0.91, 6.42], [0.0, 4.28, 6.77], [9.48, 8.26, 6.87], [0.2, 3.38, 0.36], [7.47, 4.96, 6.08]], "O": [[7.53, 2.8, 1.28], [0.55, 5.52, 8.75], [4.58, 9.2, 0.08], [7.3, 9.88, 7.09], [7.01, 6.27, 10.88], [6.55, 0.17, 0.48], [3.33, 6.9, 2.72], [10.37, 3.5, 9.32], [3.58, 5.25, 9.67], [8.36, 0.24, 2.34], [3.38, 4.61, 7.33], [4.09, 9.59, 2.6], [8.02, 8.68, 4.22], [3.51, 6.43, 5.69], [5.31, 3.21, 6.27], [1.37, 2.5, 7.46], [0.17, 9.14, 6.53], [5.1, 0.69, 2.9], [2.59, 9.92, 4.87], [10.22, 2.35, 3.7], [7.31, 7.27, 6.38], [2.97, 0.19, 10.1], [8.5, 6.23, 2.38], [7.86, 2.36, 10.38], [7.3, 2.34, 4.42], [8.2, 4.63, 9.33], [1.2, 2.44, 2.08], [10.87, 8.63, 3.77], [9.26, 3.39, 6.78], [8.67, 0.16, 5.29], [0.4, 0.56, 5.41], [8.55, 0.91, 8.13], [10.08, 1.65, 0.65], [5.79, 10.33, 4.77], [2.4, 7.17, 8.43], [1.78, 2.75, 10.26], [9.49, 7.26, 10.35], [2.56, 1.05, 3.86], [5.45, 7.72, 4.26], [9.78, 8.26, 1.61], [4.29, 0.69, 5.73], [5.59, 3.8, 10.15], [9.09, 4.99, 0.21], [4.7, 8.3, 6.88], [0.15, 0.67, 9.38], [9.73, 6.09, 7.78], [3.88, 2.2, 8.52], [6.07, 0.18, 8.86], [2.37, 5.09, 0.37], [5.69, 5.55, 7.79], [4.09, 3.0, 0.8], [11.4, 11.3, 2.9], [5.97, 4.71, 1.09], [10.9, 10.24, 0.38], [3.72, 4.26, 3.79], [6.87, 2.96, 7.97], [6.97, 9.06, 9.82], [6.09, 5.19, 4.2], [4.54, 6.74, 0.53], [2.28, 7.76, 11.06], [0.08, 5.73, 11.04], [8.77, 11.19, 10.5], [7.16, 8.28, 0.92], [4.8, 7.55, 9.25], [2.16, 11.11, 7.63], [1.61, 9.01, 1.82], [9.6, 6.36, 5.01], [9.52, 9.76, 8.64], [0.68, 9.32, 9.48], [0.99, 3.25, 4.8]], "Ta": [[3.98, 6.52, 7.61], [11.31, 9.63, 2.14], [4.36, 6.03, 4.1], [1.91, 1.48, 8.97], [6.16, 8.62, 5.74], [5.81, 7.82, 10.77], [8.73, 1.27, 3.91], [3.96, 11.16, 4.12], [4.25, 4.72, 0.07], [7.37, 4.16, 11.21], [5.0, 3.73, 8.11], [3.34, 8.26, 1.41], [10.04, 5.54, 9.57], [1.27, 10.51, 6.08], [0.68, 1.74, 3.67], [9.3, 7.51, 3.6], [1.8, 6.13, 10.19], [8.59, 7.03, 0.62], [8.35, 1.11, 0.48], [7.63, 10.56, 8.91], [10.78, 10.47, 9.92], [8.72, 2.74, 8.51]]}}, "density": {"method": "The volume that VASP's r²SCAN+rVV10 gave after the learned potential's quench.", "known_error": "It was 4% from the measured density (root mean square) in 45 oxide glasses and dense films.", "g_per_cm3": 7.25}, "thermal_conductivity": {"method": "Calculated by the harmonic theory of Allen and Feldman, in r²SCAN+rVV10 without spin, by our plane-wave PAW DFT code. That relaxed the cell's atoms again at its volume, to 0.003 eV/Å, and found its force constants by perturbation theory, at 500 eV and Γ. They were interpolated to 4×4×4 wavevectors, with the long-ranged forces of the Born charges. A mode's diffusivity sums its couplings to the others by the heat flux, and we gave that sum's delta function a Gaussian's standard deviation of 1 meV, which is four spacings of the lower half of the modes. The modes have Bose–Einstein statistics, and the structure is frozen at every temperature. Anharmonicity, the long free paths of sound waves, any electrons' heat and a film's interfaces are left out.", "known_error": "It usually reads low, and it failed its check on films. For about 55 bulk oxide glasses at room temperature, it gave a median 0.8 of the measured value, and 0.65 to 1.1 for eight in ten. About a quarter of those were measured as diffusivities, which we multiplied by our own heat capacities. For 19 oxide and nitride films the median was 0.8 too, but that range was 0.5 to 1.6, and it predicted the changes between one laboratory's films no better than assuming none. In–Zn and In–Ga–Zn oxides read 0.45 to 0.75, and no oxide of Hf or Zr could be checked. Other temperatures are nearly unchecked, and the cold values can be much lower still, as Si₃N₄'s was at 100 K.", "cautions": ["Some of these results are doubtful; see the notes after them."], "at_300_k_w_per_m_k": 0.651, "along_x_y_and_z_at_300_k_w_per_m_k": [0.666, 0.636, 0.65], "by_temperature_w_per_m_k": {"100 K": 0.351, "150 K": 0.463, "200 K": 0.546, "250 K": 0.606, "300 K": 0.651, "400 K": 0.708, "500 K": 0.74, "600 K": 0.76}, "notes_on_the_results": {"cautions": ["In this cell, some interpolated modes away from Γ are imaginary, and are left out."]}}, "dielectric_response": {"method": "Perturbation theory in r²SCAN+rVV10 by our DFT code, on a shifted 2×2×2 mesh, with the ions' part from the harmonic modes at Γ. One soft mode can dominate that part in a cell.", "known_error": "These weren't themselves checked against measurements. In 356 oxide cells both constants were a median 2% above those of a method in VASP, whose static constant erred by about 25% against measured oxides. That one was 1.6 to 1.8 times too high for five of nine films with much La or Zr, and only 0.4 to 0.6 of the four highest measured constants, those of Nb₂O₅, SrTa₂O₆, LaLuO₃ and a bismuth borate.", "electronic_dielectric_constant": 4.14, "static_dielectric_constant": 19.5, "mean_born_charges_e": {"La": 4.38, "O": -2.42, "Ta": 5.72}}, "run_times": ["r²SCAN+rVV10 relaxation, perturbation theory with a field and Allen–Feldman sums in our DFT code (102 atoms): 655 s on 16 vCPUs (AMD EPYC)."]}